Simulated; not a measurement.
{"formula": "MgCN2", "space_group": "R-3m", "property": "point defect", "of": {"defect": "Li on Mg's site"}, "method": {"name": "DD-RSH-CAM supercell at one k-point, with the atoms held where r²SCAN left them after a search in PBEsol, and corrected for its size", "program": "VASP 6.6.1, with our DFT code for the band gap and the permittivities, and pydefect 0.10.1 for the correction", "known_error": "Four deep acceptors' levels were 0.4 to 1.2 eV deeper than measured."}, "notes": ["Charges from +1 to −1 were calculated, in a supercell of 60 atoms whose images lie 9.5 Å apart. There, at one mean-value k-point, away from Γ, VASP relaxed five defect structures with PBEsol, and then, with r²SCAN, the best at each charge that the defect held. A relaxation stops, often at its first step in the second functional, once it is predicted to gain under 4 meV more in the first or 8 meV in the second, and that gain is counted. One that runs out of steps may have up to 50 meV left. The size correction (after Kumagai and Oba) uses a static permittivity of 6.1 to 12.1 by axis.", "Only the nearest neighbours are listed, so longer bonds may be left out.", "The remaining notes are on the crystal's structure and ground state.", "The gap in r²SCAN is typically 20 to 30% too narrow, by our tests."], "caution": "The crystal's structure or ground state is in some doubt; see the notes after the results.", "values": {"host_band_gap_eV": 6.73, "stable_charges": [0, -1], "further_charges_may_be_stable": true, "transition_levels": [{"charges": "0/-1", "above_valence_band_eV": 1.14, "below_conduction_band_eV": 5.59}]}, "structure": {"cell": {"a": 3.264, "c": 14.125}, "sites": [["Mg", "3a", 0, 0, 0], ["C", "3b", 0, 0, 0.5], ["N", "6c", 0, 0, 0.4134]], "relaxed_in": "r²SCAN", "starting_structure": "a calculated one from the Materials Project"}, "ground_state": {"method": "r²SCAN", "program": "our DFT code", "energy_above_hull_meV_per_atom": 0, "magnetic_order": "none"}, "notes_on_the_results": {"notes": ["VASP then ran DD-RSH-CAM on two of the defect's structures and on the perfect cell, with the atoms held. Those are the states that were stable in r²SCAN or might become so, and the hybrid hasn't tested any other charge. The valence-band top is the perfect cell's highest level, moved by r²SCAN's step from its k-point to the true top, and the gap of 6.7 eV is DD-RSH-CAM's by our DFT code. DD-RSH-CAM's share of exact exchange falls from 100% at short range to 31% at long range, which is the inverse of the crystal's electronic permittivity, and is half way between at 0.3 Å.", "As the Fermi level rises through the gap, the defect's charge goes from 0 to −1. (0/−1) lies 1.14 eV above the valence-band top and 5.59 eV below the conduction-band bottom. No positive state was found to be stable in the gap (but no starting structure put a second hole into the first one's distortion).", "Counting from the valence-band top, the study from r²SCAN's energies, in HSE06's gap of 5.1 eV, has (0/−1) at 0.94 eV. That puts (0/−1) 4.14 eV below HSE06's conduction-band bottom. That study's energy at a charge of 0 isn't plain r²SCAN's, whose self-interaction tends to spread a carrier. The trapped hole's energy is taken from its orbital, as calculated in the same structure without that carrier.", "At a charge of −1, it has 6 N at 2.24 to 2.29 Å, where Mg had 6 N at 2.20 Å. At a charge of 0, with one unpaired electron and 66% of the atoms' spin on two N, it has 6 N at 2.11 to 2.54 Å, where Mg had 6 N at 2.20 Å.", "With self-interaction taken out, the study in r²SCAN traps a hole 0.94 eV from the valence-band top, at a charge of 0. Methods can differ by half an eV or more on such a carrier, even on one structure.", "The remaining notes are on the crystal's structure and ground state.", "Learned potentials relaxed some other structures of this formula and put them higher, and DFT didn't calculate them, so one may still be lower."]}, "run_times": {"this_property": ["Our DFT code, r²SCAN DFPT permittivity and Born charges with their ground state (4 atoms, 196 k-points, 196-point k-mesh for the density and further k-points of its own for the field's response): 6 s on 4 vCPUs (AMD EPYC).", "Our DFT code, RPA@r²SCAN dielectric matrix at one q-point with its ground state (4 atoms, 16 k-points, 390 empty bands, 150 eV screening cutoff): 3 s on 4 vCPUs (AMD EPYC).", "Our DFT code, DD-RSH-CAM single point (4 atoms, 108 k-points): 3 s on 16 vCPUs (AMD EPYC).", "Our DFT code, DD-RSH-CAM's screened stand-in single point with band energies (4 atoms, 108 k-points, bands at 3 k-points): 7 s on 16 vCPUs (AMD EPYC).", "Our DFT code, r²SCAN single point (4 atoms, 196 k-points): 2 s on 4 vCPUs (AMD EPYC).", "Our DFT code, HSE06 single point with band energies (4 atoms, 108 k-points, bands at 3 k-points): 5 s on 16 vCPUs (AMD EPYC).", "Our DFT code, r²SCAN single point with band energies (4 atoms, 392 k-points, bands at 4 k-points): 2 s on 4 vCPUs (AMD EPYC).", "Our DFT code, r²SCAN DFPT Γ-point phonons, permittivity and Born charges with their ground state (4 atoms, 196 k-points, 196-point k-mesh for the density and further k-points of its own for the field's response): 5 s on 4 vCPUs (AMD EPYC).", "pydefect, finite-size charge corrections, 9 runs: 2 to 3 s each on 4 vCPUs (AMD EPYC), summing to 22 s.", "Its runs, timed or not, include those on the perfect crystal, and the semilocal search for the defect's structures."]}}